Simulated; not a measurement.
{"formula": "CsNaFe2I8", "space_group": "P-3", "property": "refractive index and optical absorption", "method": {"name": "r²SCAN+U+rVV10 by independent particles, moved to HSE06's gap, without excitons, local fields, phonons or spin–orbit coupling", "program": "dft", "known_error": "We have no test on magnets, and in our tests on 54 other crystals with direct gaps over 1.2 eV, it missed the refractive index measured below the gap by 3% on average."}, "notes": ["In a magnet one shift for all transitions is crude, and those within an ion's own shell, which colour many such crystals, are missing. Its magnetic order, with its orbitals, has less symmetry than the given structure, and so adds to any difference between polarisations. Domains, or warmth, would average that part out. If p, d or f levels of I form a band edge, spin–orbit coupling mixes them, which can brighten a weak or forbidden transition, though not one that parity forbids.", "Spin–orbit coupling, which is left out, narrows the band gap by an estimated 0.17 eV, and may move the onsets by as much.", "The onsets share the error of HSE06's gap. In our tests on 44 magnetic insulators of 3d metals, HSE06 missed the measured gap, mostly an edge of absorption, by 0.7 eV on average, and was usually too wide.", "The remaining notes are on the crystal's structure and ground state.", "In our tests on five chlorides and bromides, the gap in r²SCAN with a U was up to 1.5 eV too narrow.", "With spin–orbit coupling a gap in r²SCAN+U+rVV10 is usually too narrow, so it needn't be nearer the real one than the gap without.", "r²SCAN+U+rVV10 can choose the wrong magnetic order, or give one to a crystal that really has none."], "caution": "Some of these results are doubtful; see the notes after them.", "values": {"refractive_index_at_long_wavelengths": 2.09, "electronic_permittivity": 4.39, "refractive_index_at_589_nm": 2.37, "refractive_index_at_589_nm_by_polarisation": {"across c": 2.38, "along c": 2.37}, "birefringence_at_long_wavelengths": 0.013, "birefringence_at_589_nm": 0.014, "abbe_number": null, "onset_of_direct_absorption_at_1_per_μm_eV": 2.42, "onset_above_band_gap_eV": 0.08, "onset_of_direct_absorption_at_10_per_μm_eV": 2.54, "direct_absorption_at_589_nm_per_μm": 0, "efficiency_of_an_ideal_solar_cell_0.5_μm_thick_by_direct_absorption_percent": 13.8}, "structure": {"cell": {"a": 7.32, "c": 10.537}, "sites": [["Cs", "1a", 0, 0, 0], ["Na", "1b", 0, 0, 0.5], ["Fe", "2d", "1/3", "2/3", 0.246], ["I", "2d", "1/3", "2/3", 0.0038], ["I", "6g", -0.006, 0.3396, 0.3199]], "relaxed_in": "r²SCAN+U+rVV10 (U = 2.5 eV on Fe)", "starting_structure": "a calculated one from the Alexandria database"}, "ground_state": {"method": "r²SCAN+U+rVV10", "program": "dft", "energy_above_hull_meV_per_atom": 46, "magnetic_order": "antiferromagnetic"}, "notes_on_the_results": {"notes": ["Every transition is moved up by 0.75 eV, which makes the least direct gap 2.38 eV, as in HSE06. The band gap in HSE06 is 2.34 eV, and without phonons nothing is absorbed between the two.", "The transition across r²SCAN+U+rVV10's least direct gap is weak: its Kane energy 2|p|²/m is 0.02 eV, as a mean over polarisations (0.01 across c and 0.04 along c). That is summed over the 4 transitions within about 0.03 eV of the lowest. No transition at that point up to 3.0 eV higher has a mean Kane energy of 1 eV.", "The polarisations' onsets lie close together: their spread, from where one reaches 1 per μm to where all do, is 0.04 eV.", "Up to 9 eV, the mean ε₂, smoothed by 0.1 eV, has peaks of 4.4 at 3.0 eV, 2.8 at 5.8 eV and 6.5 at 7.7 eV.", "The mean index rises by 0.7438 from 656 to 486 nm, for an Abbe number of 1.9, which doesn't count, since the crystal absorbs at or near those wavelengths.", "Sunlight (AM1.5G) offers 8.3 mA/cm² above the band gap of 2.34 eV, of which a film 500 nm thick on a mirror, with no reflection at its front, absorbs 7.3. With only the radiative loss of a perfect absorber with that gap, a film's efficiency would be 13.8%.", "The order of its spins splits polarisations that the given structure makes alike, so the spread of the onsets is unsure, and the birefringence may owe something to that order.", "The remaining notes are on the crystal's structure and ground state.", "The ground state's band edges weren't searched for again with spin–orbit coupling, so its gap with that may be too wide."]}, "run_times": {"this_property": ["HSE06 single point with band energies (24 atoms, 6 k-points, bands at 9 k-points, spin-polarised): 4.0 min on 32 vCPUs (Intel Xeon).", "r²SCAN+U+rVV10 single point with independent-particle optics (24 atoms, 48 k-points, 368 bands, k·p interpolation between the k-points, spin-polarised): 8.8 min on 16 vCPUs (Intel Xeon).", "r²SCAN+U+rVV10 single point with independent-particle optics (24 atoms, 48 k-points, 1 k-point for the optics, 72 empty bands, spin-polarised): 3.9 min on 16 vCPUs (Intel Xeon).", "Together these used 5.5 vCPU-hours."]}}